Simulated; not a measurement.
{"formula": "V3MoRu2", "space_group": "P4/mmm", "property": "plasma frequency and Fermi velocity", "method": {"name": "r²SCAN", "program": "The DFT code and BoltzTraP2 26.3.1", "known_error": "In our tests on 28 metals, its plasma frequencies missed the measured ones by 13% in the median and were mostly too high, most of all in the magnets Fe and FeSn, at 1.7 and 2.6 times the measured."}, "notes": ["BoltzTraP2 interpolated the bands from 544 irreducible k-points. The sums over the Fermi surface are at 300 K, without spin–orbit coupling. The plasma frequency is Drude's, unscreened. All electrons are taken to have one mean free path λ, which isn't calculated. Correlations that make electrons heavier are left out.", "These are the figures of the magnetic order that is given, and can change much with that order.", "The remaining notes are on the crystal's structure and ground state.", "r²SCAN can give a metal moments that are too large, or that the real one lacks, and can choose the wrong order."], "caution": "The crystal's structure or ground state is in some doubt; see the notes after the results.", "values": {"plasma_frequency_eV": 4.16, "rms_fermi_velocity_1e5_m_per_s": 3.54, "resistivity_times_mean_free_path_1e-16_ohm_m2": 11.5, "lowest_plasma_frequency_eV": 3.58, "highest_plasma_frequency_eV": 4.42, "resistivity_times_mean_free_path_along_best_axis_1e-16_ohm_m2": 10.1, "resistivity_times_mean_free_path_along_worst_axis_1e-16_ohm_m2": 15.9, "spin_polarisation_of_current_percent": 1}, "structure": {"cell": {"a": 3.008, "c": 9.067}, "sites": [["V", "1a", 0, 0, 0], ["V", "2g", 0, 0, 0.3351], ["Mo", "1d", 0.5, 0.5, 0.5], ["Ru", "2h", 0.5, 0.5, 0.1653]], "relaxed_in": "r²SCAN", "starting_structure": "a calculated one from the Alexandria database"}, "ground_state": {"method": "r²SCAN", "program": "dft", "energy_above_hull_meV_per_atom": 23, "magnetic_order": "ferromagnetic"}, "notes_on_the_results": {"notes": ["The plasma frequency is 4.42 eV in the ab plane and 3.58 along c, with a root mean square of 4.16.", "The resistivity times λ is 10.1 × 10⁻¹⁶ Ω m² in the ab plane and 15.9 along c, with a harmonic mean of 11.5.", "The mean plasma frequency is 2.95 eV for the majority spin and 2.93 eV for the minority spin, which add in squares. In these sums the two spins have 0.55 and 0.17 states per eV and atom, with root-mean-square velocities of 2.87 and 5.18 × 10⁵ m/s. With one relaxation time, the current's spin polarisation is 1%, in favour of the majority spin.", "The remaining notes are on the crystal's structure and ground state.", "Another structure of this formula, one from Alexandria in space group Cmmm, lies 17 meV per atom below the crystal."]}, "run_times": {"this_property": ["r²SCAN single point with band energies (6 atoms, 1,024 k-points, bands at 98 k-points, spin-polarised): 30 s on 4 vCPUs (Intel Xeon).", "r²SCAN single point with band energies, 4 runs (6 atoms, 1,024 k-points, spin-polarised): from 13 s (bands at 234 k-points) to 18 s (bands at 320 k-points) on 16 vCPUs (AMD EPYC), summing to 64 s.", "BoltzTraP2, band interpolation and Boltzmann transport, 3 runs (6 atoms): from 11 s (18 bands, 544 irreducible k-points) to 13 s (16 bands, 98 irreducible k-points) on 4 vCPUs (Intel Xeon), summing to 36 s.", "Together these used 21 vCPU-minutes."]}}